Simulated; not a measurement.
{"material": "amorphous SiO₂/largely crystalline HfO₂ with an oxide layer of 50% Ti and 50% U", "family": "dipole layers between amorphous silica and largely crystalline hafnia", "design": {"dopant": "U", "codopant": "Ti", "share": 50}, "added_cations_1e14_per_cm2": {"Ti": 3.63, "U": 3.63}, "method": "Learned potentials made this structure. NEP89 quenched the two films, and PET-MAD relaxed them, and then, with every mass set to 25 u, melted the middle of the stack at 5000 K, held it at 3200 K for 4.5 ps, cooled it to 1400 K in 9 ps and then to 100 K, and relaxed it. r²SCAN at 500 eV (PAW, Γ point, dipole correction) then relaxed it for up to 12 steps, towards 0.12 eV/Å. Atoms tagged 0 stayed where the potentials put them, and those tagged 2 moved as one body. The undoped stacks' and crystalline oxides' values were calculated beforehand in the DFT code, with the same PAW files. A threshold shift is the vacuum step of a blank, which is the same stack with a layer of HfO₂, less this stack's.", "check_against_measurements": "This method missed its check: for six elements, differences between mean shifts were 0.32 V off, where 0.25 was allowed and predicting no change gives 0.44. That supports a large change's direction, and not its size. The other quantities are unchecked. Measured with Ti alone, in other stacks: about +0.25 V for 1 nm of its oxide (Maeng et al., Applied Physics Letters 96, 082905, 2010). No measured shift was compared for U.", "limits": "There is no silicon channel, gate metal or fixed charge, and the layer was put at the interface by hand. The potentials have no explicit long-range electrostatics. PET-MAD's energies favour large dipoles more than r²SCAN's do, so it probably exaggerates differences between layers. The slab's free faces can set its gap. The melt's height is fixed by an assumed volume for each oxide, which the added thickness mostly repeats.", "note": "This is one small glass. Its step scatters from glass to glass by 0.6 to 1.2 V, depending on the layer, so only the mean of many is a prediction. A state's shares are as the DFT code divides it among the atoms, and another division would give other shares.", "zero_of_the_shifts": "The blank only adds HfO₂ to HfO₂, which should shift nothing, yet its vacuum step lies 0.26 ± 0.05 V from that of the stack with no layer, for an unknown cause. So the zero of these shifts is unsure by about that much, and those from the blank were mostly more negative than the measured ones. This layer's mean shift is negative from the blank and positive from the stack with no layer, so the calculation doesn't show which way it moves a threshold.", "threshold_shift_of_all_cells_V": {"mean": -0.193, "standard_error": 0.068, "cells": 116, "mean_from_the_stack_with_no_layer": 0.072}, "r2SCAN": {"vacuum_step_hafnia_less_silica_eV": -2.291, "slab_gap_eV": 1.533, "highest_filled_state_shares": {"O": 0.95, "Si": 0.04, "Hf": 0.0, "Ti": 0.01, "U": 0.0}, "lowest_empty_state_shares": {"O": 0.13, "Si": 0.0, "Hf": 0.01, "Ti": 0.0, "U": 0.86}, "threshold_shift_V": 0.673, "largest_force_left_eV_per_angstrom": 0.112, "dopants": {"Ti": {"effective_coordination_number": 4.05, "oxygen_bond_angstrom": 1.854, "share_of_its_oxygens_on_Si": 0.2, "share_of_its_oxygens_on_Hf": 0.6}, "U": {"effective_coordination_number": 4.43, "oxygen_bond_angstrom": 2.011, "share_of_its_oxygens_on_Si": 0.1, "share_of_its_oxygens_on_Hf": 0.81}}, "Si_O_Si_bridges": 44, "oxygens_on_one_Si": 9, "O_O_bonds": 0}, "structure_from_the_learned_potentials": {"cell_angstrom": [10.5, 10.5, 30.0], "elements": "O O O O Si O Si O O O O O Si O O Si Si Si O Si Si O O O Si O Si O O Si O O O Si O O O O O Si Si O O Si O O O O O Si Si O O O O O O Si Si O Si O O O Si Si O O Si O O Si O O Hf Hf O O O O O O O O O Hf Hf O Hf O Hf Hf Hf Hf O O Hf O Hf O O O O O O O O Hf Hf O Hf Hf Hf O O O Hf O O O O O O Hf O Hf O O O O O O Hf Hf O O O Hf O O O O Hf Hf O Ti U Ti O O U O O O O Ti U O O O O O O O O Ti O O O U O O", "tags": "1011000011011110101110010000111011011111000100010111010000001110010100101121121211222112121112222122121112122222112222212112111112122121111222121111111111111111111111111111", "positions_angstrom": [[4.238, 8.063, 10.371], [8.443, 6.073, 7.88], [5.502, 8.836, 15.578], [2.472, 2.125, 13.334], [9.724, 2.888, 8.361], [2.887, 0.908, 8.066], [4.263, 3.494, 7.034], [10.034, 6.24, 5.87], [0.796, 9.382, 10.105], [1.518, 0.305, 12.061], [4.219, 4.968, 6.367], [10.029, 6.543, 10.234], [3.559, 1.782, 9.268], [4.9, 5.557, 10.359], [9.726, 5.368, 16.667], [7.697, 0.242, 5.891], [1.826, 1.953, 11.857], [8.454, 5.959, 6.247], [5.681, 2.067, 12.108], [0.8, 6.585, 11.29], [6.353, 5.676, 11.121], [3.634, 6.554, 8.228], [2.22, 6.694, 6.064], [8.324, 2.582, 11.973], [1.938, 1.7, 6.979], [7.77, 4.581, 5.656], [6.352, 8.117, 6.15], [4.83, 7.526, 6.006], [3.678, 7.106, 13.983], [5.786, 0.798, 11.101], [7.657, 5.369, 10.184], [3.028, 2.708, 6.278], [8.915, 8.831, 9.026], [9.035, 5.62, 9.334], [8.655, 2.882, 7.174], [9.403, 1.897, 9.574], [6.395, 7.242, 11.637], [6.482, 4.576, 12.332], [2.626, 2.148, 10.509], [8.715, 1.381, 10.921], [7.491, 9.409, 8.534], [9.236, 10.458, 5.447], [0.541, 7.594, 7.965], [0.345, 9.63, 11.708], [6.641, 9.567, 5.418], [3.904, 3.24, 8.626], [10.012, 4.357, 8.996], [6.581, 9.227, 9.852], [6.643, 8.289, 7.733], [3.714, 6.605, 9.859], [6.886, 3.02, 12.66], [9.051, 4.42, 14.163], [7.672, 0.173, 7.525], [8.112, 0.158, 15.163], [0.144, 10.117, 7.732], [0.609, 8.67, 5.564], [5.844, 3.1, 6.862], [0.024, 8.908, 8.813], [0.727, 7.261, 6.364], [7.322, 1.73, 5.339], [2.733, 1.836, 18.396], [5.303, 1.361, 15.764], [2.235, 6.37, 10.508], [1.306, 0.767, 5.807], [0.179, 10.134, 6.102], [5.662, 8.554, 10.973], [0.671, 2.4, 7.78], [1.104, 4.043, 14.953], [3.73, 6.478, 6.631], [7.495, 7.1, 5.605], [4.79, 0.941, 9.84], [7.357, 3.101, 6.245], [10.198, 3.309, 18.825], [1.596, 4.962, 17.771], [7.38, 7.089, 24.233], [1.449, 0.617, 14.23], [7.508, 9.427, 17.5], [8.528, 1.839, 24.661], [9.248, 2.41, 16.634], [8.854, 3.59, 22.848], [10.224, 1.924, 14.136], [10.145, 8.914, 20.953], [3.277, 5.336, 24.658], [0.88, 3.586, 22.655], [0.841, 8.838, 24.614], [6.07, 0.13, 20.486], [0.604, 6.736, 17.413], [8.529, 8.837, 24.661], [0.733, 3.701, 20.497], [6.128, 3.591, 22.648], [0.982, 7.106, 20.566], [5.701, 3.29, 17.076], [0.91, 0.017, 20.503], [7.38, 3.589, 24.234], [3.283, 8.843, 24.657], [6.087, 8.84, 24.602], [4.719, 8.841, 23.128], [7.324, 5.343, 20.714], [9.971, 8.84, 23.139], [3.282, 1.84, 24.657], [10.302, 5.373, 21.073], [3.599, 3.589, 22.84], [9.603, 8.248, 17.17], [4.928, 8.881, 20.987], [9.47, 0.064, 11.481], [3.604, 7.09, 22.848], [5.667, 4.033, 18.93], [4.719, 1.841, 23.128], [7.383, 0.088, 24.234], [0.838, 1.841, 24.616], [9.971, 1.84, 23.14], [2.133, 3.588, 24.238], [8.813, 1.795, 18.745], [2.898, 9.888, 14.57], [8.852, 7.092, 22.843], [6.083, 5.34, 24.605], [2.133, 7.089, 24.239], [6.13, 7.088, 22.646], [0.882, 7.092, 22.654], [4.767, 5.235, 20.973], [3.603, 0.092, 22.841], [1.201, 7.63, 15.727], [10.098, 7.138, 19.161], [2.138, 0.089, 24.24], [4.186, 4.949, 17.175], [6.115, 6.894, 20.578], [7.112, 2.675, 14.228], [7.826, 2.775, 20.156], [5.242, 1.858, 20.982], [0.835, 5.344, 24.606], [7.918, 0.214, 19.812], [8.525, 5.342, 24.658], [4.716, 5.339, 23.13], [3.624, 8.852, 19.217], [6.087, 1.842, 24.601], [10.199, 0.132, 18.874], [0.031, 1.824, 21.007], [8.944, 8.931, 19.078], [7.013, 1.817, 17.644], [8.856, 0.089, 22.848], [0.881, 0.088, 22.659], [6.13, 0.088, 22.648], [0.494, 3.534, 16.788], [9.967, 5.342, 23.134], [4.171, 2.2, 17.84], [8.372, 5.477, 15.434], [9.724, 8.918, 15.263], [0.224, 3.954, 13.384], [5.167, 10.143, 18.739], [2.169, 7.256, 18.718], [6.194, 10.46, 16.609], [0.029, 9.724, 13.511], [2.178, 8.85, 20.674], [7.414, 8.189, 20.004], [2.538, 0.416, 19.223], [8.645, 1.889, 14.946], [3.569, 5.128, 18.978], [7.249, 0.937, 10.431], [6.928, 4.701, 16.178], [3.339, 9.019, 17.13], [4.712, 7.055, 19.054], [1.692, 1.986, 17.16], [0.527, 2.885, 11.831], [2.446, 3.025, 19.532], [0.621, 5.472, 12.452], [6.448, 3.763, 20.648], [5.47, 9.895, 11.906], [2.24, 5.366, 20.492], [0.333, 10.332, 15.888], [3.459, 8.114, 15.445], [8.604, 7.317, 14.824], [0.633, 8.015, 12.054]]}, "structure_after_r2SCAN": {"cell_angstrom": [10.5, 10.5, 30.0], "elements": "O O O O Si O Si O O O O O Si O O Si Si Si O Si Si O O O Si O Si O O Si O O O Si O O O O O Si Si O O Si O O O O O Si Si O O O O O O Si Si O Si O O O Si Si O O Si O O Si O O Hf Hf O O O O O O O O O Hf Hf O Hf O Hf Hf Hf Hf O O Hf O Hf O O O O O O O O Hf Hf O Hf Hf Hf O O O Hf O O O O O O Hf O Hf O O O O O O Hf Hf O O O Hf O O O O Hf Hf O Ti U Ti O O U O O O O Ti U O O O O O O O O Ti O O O U O O", "tags": "1011000011011110101110010000111011011111000100010111010000001110010100101121121211222112121112222122121112122222112222212112111112122121111222121111111111111111111111111111", "positions_angstrom": [[4.27, 8.135, 10.328], [8.443, 6.073, 7.88], [5.525, 9.305, 15.751], [2.387, 2.358, 13.215], [9.724, 2.888, 8.361], [2.887, 0.908, 8.066], [4.263, 3.494, 7.034], [10.034, 6.24, 5.87], [0.764, 9.471, 10.099], [1.36, 0.503, 12.044], [4.219, 4.968, 6.367], [10.034, 6.539, 10.268], [3.454, 1.829, 9.289], [4.879, 5.613, 10.37], [9.802, 5.764, 16.836], [7.697, 0.242, 5.891], [1.658, 2.166, 11.769], [8.454, 5.959, 6.247], [5.681, 2.079, 12.326], [0.796, 6.707, 11.314], [6.346, 5.725, 11.104], [3.634, 6.554, 8.228], [2.22, 6.694, 6.064], [8.283, 2.622, 12.013], [1.938, 1.7, 6.979], [7.77, 4.581, 5.656], [6.352, 8.117, 6.15], [4.83, 7.526, 6.006], [3.74, 7.511, 14.252], [5.704, 0.878, 11.23], [7.653, 5.395, 10.183], [3.028, 2.708, 6.278], [8.914, 8.818, 9.032], [9.039, 5.624, 9.336], [8.655, 2.882, 7.174], [9.358, 1.92, 9.594], [6.404, 7.29, 11.619], [6.455, 4.63, 12.32], [2.356, 2.285, 10.364], [8.604, 1.441, 10.921], [7.491, 9.409, 8.534], [9.236, 10.458, 5.447], [0.541, 7.594, 7.965], [0.257, 9.744, 11.672], [6.641, 9.567, 5.418], [3.904, 3.24, 8.626], [10.012, 4.357, 8.996], [6.596, 9.313, 9.861], [6.643, 8.289, 7.733], [3.716, 6.676, 9.85], [6.886, 3.108, 12.724], [9.175, 4.692, 14.34], [7.672, 0.173, 7.525], [8.175, 0.513, 15.495], [0.144, 10.117, 7.732], [0.609, 8.67, 5.564], [5.844, 3.1, 6.862], [0.024, 8.908, 8.813], [0.727, 7.261, 6.364], [7.322, 1.73, 5.339], [2.789, 2.312, 18.631], [5.435, 1.8, 15.95], [2.235, 6.518, 10.536], [1.306, 0.767, 5.807], [0.179, 10.134, 6.102], [5.682, 8.614, 10.968], [0.671, 2.4, 7.78], [1.227, 4.268, 15.08], [3.73, 6.478, 6.631], [7.495, 7.1, 5.605], [4.586, 1.037, 10.085], [7.357, 3.101, 6.245], [10.272, 3.806, 19.024], [1.673, 5.415, 17.905], [7.415, 7.577, 24.446], [1.427, 0.845, 14.164], [7.417, 9.733, 17.77], [8.563, 2.328, 24.873], [9.338, 2.825, 16.819], [8.889, 4.079, 23.06], [10.252, 2.184, 14.26], [10.171, 9.394, 21.164], [3.313, 5.824, 24.871], [0.915, 4.075, 22.868], [0.876, 9.327, 24.826], [6.133, 0.604, 20.712], [0.618, 7.152, 17.626], [8.564, 9.326, 24.874], [0.787, 4.186, 20.7], [6.164, 4.08, 22.861], [0.993, 7.588, 20.771], [5.739, 3.698, 17.278], [0.933, 0.492, 20.717], [7.415, 4.077, 24.447], [3.319, 9.331, 24.87], [6.123, 9.329, 24.815], [4.755, 9.33, 23.34], [7.326, 5.844, 20.883], [10.007, 9.328, 23.351], [3.318, 2.328, 24.87], [10.338, 5.852, 21.272], [3.634, 4.077, 23.053], [9.623, 8.73, 17.332], [4.935, 9.368, 21.206], [9.344, 0.104, 11.495], [3.639, 7.578, 23.06], [5.642, 4.435, 19.145], [4.754, 2.329, 23.34], [7.418, 0.576, 24.447], [0.874, 2.329, 24.828], [10.006, 2.328, 23.352], [2.168, 4.076, 24.45], [8.899, 2.292, 18.94], [2.93, 10.224, 14.69], [8.887, 7.581, 23.055], [6.118, 5.828, 24.818], [2.168, 7.577, 24.451], [6.165, 7.576, 22.859], [0.917, 7.58, 22.867], [4.781, 5.758, 21.16], [3.638, 0.58, 23.054], [1.231, 8.007, 15.934], [10.113, 7.632, 19.352], [2.173, 0.577, 24.452], [4.262, 5.477, 17.408], [6.157, 7.418, 20.793], [7.204, 2.941, 14.308], [7.868, 3.285, 20.321], [5.307, 2.334, 21.198], [0.87, 5.832, 24.819], [7.968, 0.724, 19.988], [8.561, 5.83, 24.87], [4.752, 5.827, 23.342], [3.659, 9.349, 19.435], [6.122, 2.33, 24.814], [10.242, 0.581, 19.067], [0.062, 2.308, 21.198], [8.952, 9.424, 19.284], [7.074, 2.261, 17.851], [8.891, 0.577, 23.061], [0.917, 0.576, 22.871], [6.166, 0.577, 22.861], [0.577, 3.955, 16.93], [10.002, 5.831, 23.346], [4.205, 2.6, 17.978], [8.466, 5.783, 15.572], [9.776, 9.242, 15.404], [0.327, 4.167, 13.504], [5.198, 10.638, 18.987], [2.211, 7.691, 18.914], [6.229, 10.886, 16.865], [0.012, 9.867, 13.596], [2.196, 9.315, 20.868], [7.466, 8.765, 20.364], [2.591, 0.921, 19.502], [8.702, 2.244, 15.142], [3.61, 5.651, 19.188], [7.109, 1.079, 10.452], [7.008, 5.03, 16.334], [3.402, 9.515, 17.335], [4.772, 7.572, 19.245], [1.699, 2.422, 17.452], [0.393, 3.126, 11.88], [2.538, 3.543, 19.734], [0.731, 5.663, 12.557], [6.48, 4.233, 20.844], [5.484, 9.916, 11.952], [2.264, 5.861, 20.702], [0.422, 10.668, 15.933], [3.522, 8.536, 15.682], [8.651, 7.616, 15.01], [0.53, 8.149, 12.054]]}, "run_times": ["melt and quench of 2 cells with the learned potential PET-MAD, 64 runs (172 atoms): 2,239 to 7,518 s each on 4 vCPUs (AMD EPYC, Intel Xeon).", "r²SCAN relaxation, 127 runs (172 atoms): 419 to 7,161 s each on 16 vCPUs (AMD EPYC, Intel Xeon).", "HSE06 single point, 3 runs (172 atoms): 728 to 854 s each on 16 vCPUs (AMD EPYC)."]}